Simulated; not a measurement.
{"formula": "BaZrO3", "space_group": "Pm-3m", "property": "the optical frequencies, with the atoms that move in each", "method": {"name": "lattice dynamics at Γ, starting from the crystal as relaxed in revPBE", "program": "our DFT code", "run_in": "revPBE", "as_run": ["Our DFT code calculated the vibrations at Γ by perturbation theory in revPBE, for the relaxed crystal."], "in_general": "The harmonic frequencies at the zone centre of the primitive cell are calculated in the ground state's own method and magnetic order, for a metal or an insulator. They leave out the longitudinal shift, anharmonicity and the rest of the zone, so they can't show that a crystal is stable. Against 15 or more crystals' measurements, r²SCAN's and HSE06's highest frequency was typically 2 or 3% off, more if soft. Our DFT code gives the force constants, or VASP the forces on displaced atoms, from which our own scripts take them. The scripts impose the crystal's symmetry and the acoustic sum rule, and find the modes."}, "notes": ["Our DFT code calculated the vibrations at Γ by perturbation theory in revPBE, for the relaxed crystal."], "values": {"lowest_optical_vibration_at_Γ_in_cm⁻¹": 81, "highest_vibration_at_Γ_without_the_longitudinal_shift_in_cm⁻¹": 453}, "structure": {"cell": {"a": 4.252}, "sites": [["Ba", "1a", 0, 0, 0], ["Zr", "1b", 0.5, 0.5, 0.5], ["O", "3c", 0, 0.5, 0.5]], "relaxed_in": "revPBE", "starting_structure": "a measured one from the Crystallography Open Database"}, "notes_on_the_results": {"notes": ["Optical vibrations at Γ in cm⁻¹, each with the element that has the largest share of its kinetic energy: 81 (×3, 51% O), 170 (×3, 59% Zr), 191 (×3, 100% O), 453 (×3, 100% O). In a polar crystal these are the transverse frequencies.", "Each element's frequency in cm⁻¹, if one of its atoms moved in every primitive cell, all in step, with the other atoms held, as a root mean square over sites and directions: Ba 75, Zr 134 and O 291. The root mean square of all the frequencies at Γ, with the three acoustic ones as zero, is 235 cm⁻¹."]}, "run_times": {"this_calculation": ["Our DFT code, revPBE DFPT Γ-point phonons with their ground state (5 atoms, 108 k-points): 21 s on 4 vCPUs (Intel Xeon)."]}}